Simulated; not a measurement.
{"formula": "CsKTcI6", "space_group": "P312", "property": "magnetic ground state among collinear orders", "method": {"name": "r²SCAN+rVV10", "program": "dft", "known_error": "On insulators without a U in our tests, it told rightly whether a magnet has a net moment or is an antiferromagnet in 124 of 135, missed measured ordered moments by 0.4 μB on average, and gave an order to 9 of 22 that really have none. Its competing phases and elements may have used any of our builds. Put on one zero, their energies agreed within 0.13 meV per atom in nine of ten, but about one magnetic run in fifty ended in another state."}, "notes": ["The moments are spins alone, and a site's is that within a sphere whose radius is about 0.4 of its atom's shortest bond. That holds only a third to three quarters of a 4d or 5d ion's spin.", "The values with spin–orbit coupling rest on a further run, with no atom moved and the spins started along c. All the others leave it out.", "Without a U, the gap in r²SCAN+rVV10 of a compound with moments on an open d shell can be several times too narrow.", "With spin–orbit coupling a gap in r²SCAN+rVV10 is usually too narrow, so it needn't be nearer the real one than the gap without."], "caution": "Some of these results are doubtful; see the notes after them.", "structure": {"cell": {"a": 8.387, "c": 7.221}, "sites": [["Cs", "1a", 0, 0, 0], ["K", "1d", "1/3", "2/3", 0.5], ["Tc", "1f", "2/3", "1/3", 0.5], ["I", "6l", 0.4065, 0.0633, 0.7226]], "relaxed_in": "r²SCAN+rVV10", "starting_structure": "a calculated one from the Alexandria database"}, "values": {"magnetic_order": "antiferromagnetic", "kind_of_order_is_decided_in_this_method": true, "net_moment_μB_per_formula_unit": 0.0, "site_moments_μB": {"Tc": [2.34, -2.34]}, "with_spin_orbit": {"sizes_of_spin_moments_μB": {"Tc": 2.33}}, "without_it_on_the_same_k_points": {"sizes_of_spin_moments_μB": {"Tc": 2.35}}, "list_of_orders": [{"order": "the ground state's order (spins opposed in all of the Tc–Tc pairs at 7.22 Å and 2/3 at 8.39 Å)", "energy_meV_per_magnetic_atom": -6.0}, {"order": "spins opposed in all of the Tc–Tc pairs at 7.22 Å and none at 8.39 Å", "energy_meV_per_magnetic_atom": -5.2}, {"order": "spins opposed in none of the Tc–Tc pairs at 7.22 Å and 2/3 at 8.39 Å", "energy_meV_per_magnetic_atom": -1.4}, {"order": "parallel spins", "energy_meV_per_magnetic_atom": 0}]}, "ground_state": {"method": "r²SCAN+rVV10", "program": "dft", "energy_above_hull_meV_per_atom": 126}, "notes_on_the_results": {"notes": ["By their coarse meshes of k-points, the list's energies can be several meV off.", "Spins are opposed in all of the Tc–Tc pairs at 7.22 Å and in 2/3 at 8.39 Å. The spins form alternating (101) layers, 5.1 Å apart. With its spins parallel, the net moment is 3.00 μB per formula unit, which counts the spin outside the spheres too.", "This is the lowest state found from five collinear starts. The list's distances and energies, per Tc, are from rougher runs with fewer k-points, on the structure relaxed from parallel spins. With the full k-points, and relaxed only where that promised a gain, this state lies 6.2 meV per Tc below parallel spins. Relaxing this order promised next to no gain, so its structure is the one to which the parallel start relaxed. The list leaves out the state without moments, which lies at +1478.", "The ground state's band edges weren't searched for again with spin–orbit coupling, so its gap with that may be too wide."]}}